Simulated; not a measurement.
{"material": "amorphous SiO₂/largely crystalline HfO₂ with an oxide layer of 50% Mo and 50% Yb", "family": "dipole layers between amorphous silica and largely crystalline hafnia", "design": {"dopant": "Yb", "codopant": "Mo", "share": 50}, "added_cations_1e14_per_cm2": {"Mo": 3.63, "Yb": 3.63}, "method": "Learned potentials made this structure. NEP89 quenched the two films, and PET-MAD relaxed them, and then, with every mass set to 25 u, melted the middle of the stack at 5000 K, held it at 3200 K for 4.5 ps, cooled it to 1400 K in 9 ps and then to 100 K, and relaxed it. r²SCAN in VASP at 420 eV (PAW, Γ point, dipole correction) then relaxed it for up to 12 steps, towards 0.12 eV/Å. Atoms tagged 0 stayed where the potentials put them, and those tagged 2 moved as one body. A threshold shift is the vacuum step of a blank, which is the same stack with a layer of HfO₂, less this stack's. The learned potential is poor for open 4f shells, so it melted Lu in place of Yb, and only the DFT relaxation tells the two apart. There Yb is trivalent, with its 4f electrons held in the core, so their levels are left out of the gap. Our DFT code has no PAW file of Eu, Gd or Yb with 4f in the core, so VASP calculated these cells. The undoped ones are our DFT code's.", "check_against_measurements": "This method missed its check: for six elements, differences between mean shifts were 0.32 V off, where 0.25 was allowed and predicting no change gives 0.44. That supports a large change's direction, and not its size. The other quantities are unchecked. No measured shift was compared for Mo. No measured shift was compared for Yb.", "limits": "There is no silicon channel, gate metal or fixed charge, and the layer was put at the interface by hand. The potentials have no explicit long-range electrostatics. PET-MAD's energies favour large dipoles more than r²SCAN's do, so it probably exaggerates differences between layers. The slab's free faces can set its gap. The melt's height is fixed by an assumed volume for each oxide, which the added thickness mostly repeats.", "note": "This is one small glass. Its step scatters from glass to glass by 0.6 to 1.2 V, depending on the layer, so only the mean of many is a prediction. A state's shares are of its weight inside VASP's PAW spheres, and another division would give other shares.", "zero_of_the_shifts": "The blank only adds HfO₂ to HfO₂, which should shift nothing, yet its vacuum step lies 0.26 ± 0.05 V from that of the stack with no layer, for an unknown cause. So the zero of these shifts is unsure by about that much, and those from the blank were mostly more negative than the measured ones. This layer's mean shift is negative from the blank and positive from the stack with no layer, so the calculation doesn't show which way it moves a threshold.", "threshold_shift_of_all_cells_V": {"mean": -0.118, "standard_error": 0.078, "cells": 128, "mean_from_the_stack_with_no_layer": 0.147}, "r2SCAN": {"vacuum_step_hafnia_less_silica_eV": -2.179, "slab_gap_eV": 2.489, "highest_filled_state_shares": {"O": 0.95, "Si": 0.0, "Hf": 0.01, "Yb": 0.04, "Mo": 0.0}, "lowest_empty_state_shares": {"O": 0.24, "Si": 0.01, "Hf": 0.0, "Yb": 0.01, "Mo": 0.74}, "threshold_shift_V": 1.263, "largest_force_left_eV_per_angstrom": 0.676, "dopants": {"Mo": {"effective_coordination_number": 4.01, "oxygen_bond_angstrom": 1.795, "share_of_its_oxygens_on_Si": 0.41, "share_of_its_oxygens_on_Hf": 0.18}, "Yb": {"effective_coordination_number": 4.9, "oxygen_bond_angstrom": 2.179, "share_of_its_oxygens_on_Si": 0.55, "share_of_its_oxygens_on_Hf": 0.5}}, "Si_O_Si_bridges": 39, "oxygens_on_one_Si": 18, "O_O_bonds": 0}, "structure_from_the_learned_potentials": {"cell_angstrom": [10.5, 10.5, 31.0], "elements": "O O O O O O O O O O Si O O Si O Si O Si Si Si O O Si O Si Si O O O O O O O O O Si Si Si Si O O O O Si Si Si Si O O O O O O Si O Si Si Si O Si Si O O O Si O O O O O O O O O Hf O O Hf O O O O Hf Hf O Hf Hf O O O O O O O Hf Hf Hf O O O Hf O O O O Hf O O O O O Hf Hf O O O O Hf O O O Hf Hf O O Hf Hf O O O Hf O Hf O O Hf Hf O Hf O Hf O O O O Yb Mo O O Mo O O O O Yb O Yb O O O O O O Mo Mo O O Yb O O", "tags": "11111101011001100110110011000111111010000000110010101101010001010100000021221212222211112112111112211221111222121222221121212211222221111121221111111111111111111111111111", "positions_angstrom": [[4.349, 9.67, 15.982], [6.68, 2.049, 18.156], [4.602, 10.478, 13.478], [0.744, 0.876, 10.829], [9.642, 3.245, 10.137], [10.337, 5.392, 16.302], [4.453, 9.65, 7.24], [9.082, 3.792, 13.473], [8.537, 1.467, 6.791], [8.189, 7.606, 12.242], [3.746, 0.178, 14.85], [7.376, 3.233, 5.478], [0.946, 4.693, 7.48], [8.019, 2.113, 17.237], [5.624, 0.341, 11.12], [6.876, 3.673, 9.401], [5.668, 2.308, 7.003], [5.937, 0.487, 12.713], [0.543, 2.51, 10.619], [7.638, 4.477, 6.519], [7.55, 4.697, 10.458], [6.993, 2.11, 9.831], [7.037, 1.801, 6.263], [3.736, 7.984, 9.298], [10.377, 4.359, 12.769], [10.283, 10.278, 10.054], [4.227, 7.091, 6.892], [0.634, 2.072, 7.071], [2.06, 8.692, 7.373], [7.588, 5.97, 15.303], [3.824, 1.686, 15.372], [2.172, 10.266, 14.517], [9.335, 9.734, 11.247], [0.791, 3.182, 12.074], [9.946, 5.398, 11.568], [10.15, 5.696, 7.503], [0.66, 0.262, 14.898], [1.544, 3.213, 7.809], [5.978, 0.838, 9.65], [6.539, 0.26, 5.886], [0.088, 8.867, 9.205], [5.784, 6.479, 8.868], [7.687, 3.846, 8.017], [4.573, 2.698, 8.129], [6.677, 8.192, 12.327], [4.878, 7.105, 10.075], [0.469, 8.68, 7.623], [9.09, 5.178, 6.378], [5.828, 8.061, 10.989], [5.279, 3.87, 9.043], [7.018, 9.721, 12.804], [10.352, 9.984, 6.848], [6.572, 1.815, 13.273], [7.052, 7.442, 14.924], [9.738, 0.863, 8.978], [5.152, 8.874, 17.144], [5.798, 6.813, 7.261], [9.184, 4.811, 10.28], [4.536, 1.378, 9.085], [9.944, 0.983, 7.377], [3.575, 8.362, 7.71], [0.22, 8.039, 13.08], [6.461, 5.6, 6.432], [0.024, 9.584, 15.899], [6.073, 9.755, 7.102], [8.095, 0.841, 16.27], [9.519, 5.755, 8.997], [6.605, 8.215, 6.951], [3.15, 3.108, 7.468], [6.627, 10.364, 8.518], [1.504, 2.949, 9.397], [10.481, 7.232, 7.106], [4.629, 1.403, 23.705], [2.641, 8.25, 20.994], [1.126, 8.124, 25.094], [1.124, 9.378, 23.511], [6.033, 7.464, 13.642], [6.375, 5.539, 23.994], [6.371, 10.151, 21.718], [1.129, 6.652, 23.707], [6.375, 4.165, 25.464], [8.123, 9.38, 23.511], [9.876, 5.541, 23.994], [4.628, 2.872, 25.096], [2.622, 2.945, 21.24], [6.303, 0.87, 19.651], [8.206, 5.458, 17.151], [9.326, 2.183, 18.226], [8.126, 6.655, 23.704], [2.25, 10.112, 17.675], [2.72, 2.35, 18.384], [1.129, 4.127, 23.514], [4.529, 5.138, 19.751], [5.135, 7.565, 20.565], [9.869, 6.676, 19.743], [1.159, 9.528, 21.425], [9.657, 1.261, 19.922], [2.878, 1.725, 25.522], [2.876, 4.166, 25.472], [10.023, 0.053, 13.702], [1.156, 4.344, 21.375], [9.871, 1.726, 25.521], [2.878, 6.976, 25.522], [6.446, 4.897, 21.62], [1.154, 7.721, 18.727], [4.434, 4.004, 21.351], [8.356, 8.459, 14.743], [6.376, 9.416, 25.47], [8.126, 1.408, 23.696], [4.626, 6.655, 23.703], [2.921, 0.122, 21.937], [9.874, 0.29, 23.995], [3.031, 1.415, 19.983], [6.375, 6.974, 25.521], [9.876, 6.976, 25.52], [4.632, 9.379, 23.509], [4.623, 4.127, 23.513], [2.876, 0.29, 23.994], [7.864, 7.408, 20.55], [9.777, 0.078, 21.876], [1.125, 1.403, 23.711], [4.46, 9.217, 21.387], [4.628, 8.124, 25.094], [10.171, 8.213, 21.02], [2.876, 9.417, 25.463], [8.126, 2.874, 25.09], [6.375, 6.152, 19.862], [10.201, 2.938, 20.984], [8.126, 4.132, 23.508], [6.381, 1.723, 25.519], [8.125, 8.124, 25.095], [9.874, 4.168, 25.466], [6.378, 0.287, 23.994], [8.136, 10.313, 19.744], [7.79, 2.137, 20.7], [8.357, 3.931, 21.296], [8.24, 9.173, 21.384], [8.429, 5.025, 19.552], [1.126, 2.876, 25.098], [3.214, 6.223, 14.088], [2.877, 5.538, 23.999], [9.871, 9.417, 25.466], [1.52, 7.521, 16.085], [4.982, 2.259, 20.528], [2.446, 4.788, 16.262], [8.242, 9.417, 16.964], [4.132, 5.3, 12.908], [6.233, 9.766, 18.024], [4.194, 7.874, 17.949], [0.962, 9.042, 17.486], [9.094, 7.17, 17.918], [0.805, 5.236, 13.797], [2.9, 5.382, 21.912], [4.427, 10.405, 19.778], [2.362, 2.623, 16.407], [5.691, 4.749, 13.56], [7.26, 3.489, 14.255], [0.71, 1.705, 15.55], [3.28, 3.873, 12.699], [1.123, 0.554, 20.097], [4.252, 6.062, 11.14], [10.09, 9.845, 18.317], [1.059, 5.499, 19.779], [1.308, 5.862, 15.476], [9.351, 8.967, 12.966], [6.517, 5.912, 17.939], [9.847, 5.387, 21.855], [3.138, 6.822, 19.466], [7.915, 3.524, 16.394], [6.391, 8.124, 16.242]]}, "structure_after_r2SCAN": {"cell_angstrom": [10.5, 10.5, 31.0], "elements": "O O O O O O O O O O Si O O Si O Si O Si Si Si O O Si O Si Si O O O O O O O O O Si Si Si Si O O O O Si Si Si Si O O O O O O Si O Si Si Si O Si Si O O O Si O O O O O O O O O Hf O O Hf O O O O Hf Hf O Hf Hf O O O O O O O Hf Hf Hf O O O Hf O O O O Hf O O O O O Hf Hf O O O O Hf O O O Hf Hf O O Hf Hf O O O Hf O Hf O O Hf Hf O Hf O Hf O O O O Yb Mo O O Mo O O O O Yb O Yb O O O O O O Mo Mo O O Yb O O", "tags": "11111101011001100110110011000111111010000000110010101101010001010100000021221212222211112112111112211221111222121222221121212211222221111121221111111111111111111111111111", "positions_angstrom": [[4.501, 9.217, 15.89], [6.874, 1.663, 18.045], [4.666, 10.243, 13.443], [0.746, 0.841, 10.821], [9.649, 3.223, 10.143], [10.58, 4.96, 16.29], [4.453, 9.65, 7.24], [9.17, 3.636, 13.45], [8.537, 1.467, 6.791], [8.227, 7.462, 12.05], [3.854, -0.209, 14.846], [7.376, 3.233, 5.478], [0.946, 4.693, 7.48], [8.219, 1.74, 17.129], [5.692, 0.276, 11.11], [6.876, 3.673, 9.401], [5.668, 2.308, 7.003], [5.995, 0.311, 12.709], [0.553, 2.472, 10.603], [7.638, 4.477, 6.519], [7.564, 4.686, 10.459], [6.985, 2.113, 9.838], [7.037, 1.801, 6.263], [3.736, 7.984, 9.298], [10.426, 4.273, 12.74], [10.272, 10.264, 10.048], [4.227, 7.091, 6.892], [0.634, 2.072, 7.071], [2.06, 8.692, 7.373], [7.764, 5.606, 15.216], [3.903, 1.257, 15.479], [2.291, 9.869, 14.49], [9.31, 9.712, 11.226], [0.863, 3.135, 12.043], [9.968, 5.342, 11.582], [10.15, 5.696, 7.503], [0.784, -0.144, 14.887], [1.544, 3.213, 7.809], [5.978, 0.838, 9.65], [6.539, 0.26, 5.886], [0.088, 8.867, 9.205], [5.784, 6.479, 8.868], [7.687, 3.846, 8.017], [4.573, 2.698, 8.129], [6.726, 8.035, 12.292], [4.852, 7.068, 10.067], [0.469, 8.68, 7.623], [9.09, 5.178, 6.378], [5.782, 7.993, 11.02], [5.279, 3.87, 9.043], [7.063, 9.542, 12.815], [10.352, 9.984, 6.848], [6.612, 1.631, 13.313], [7.241, 7.092, 14.831], [9.738, 0.863, 8.978], [5.332, 8.462, 17.061], [5.798, 6.813, 7.261], [9.199, 4.794, 10.278], [4.536, 1.378, 9.085], [9.944, 0.983, 7.377], [3.575, 8.362, 7.71], [0.359, 7.84, 12.707], [6.461, 5.6, 6.432], [0.174, 9.142, 15.866], [6.073, 9.755, 7.102], [8.301, 0.445, 16.195], [9.519, 5.755, 8.997], [6.605, 8.215, 6.951], [3.15, 3.108, 7.468], [6.627, 10.364, 8.518], [1.504, 2.949, 9.397], [10.481, 7.232, 7.106], [4.834, 0.944, 23.531], [2.886, 7.795, 20.95], [1.332, 7.666, 24.921], [1.329, 8.92, 23.338], [6.188, 7.19, 13.586], [6.58, 5.081, 23.82], [6.569, 9.733, 21.585], [1.334, 6.194, 23.533], [6.58, 3.706, 25.291], [8.328, 8.922, 23.338], [10.081, 5.083, 23.82], [4.833, 2.414, 24.922], [2.852, 2.503, 21.207], [6.491, 0.464, 19.51], [8.454, 5.097, 17.042], [9.515, 1.804, 18.131], [8.331, 6.197, 23.53], [2.426, 9.766, 17.564], [2.752, 2.045, 18.441], [1.334, 3.668, 23.341], [4.757, 4.707, 19.603], [5.357, 7.137, 20.456], [10.072, 6.248, 19.673], [1.364, 9.038, 21.258], [9.869, 0.808, 19.771], [3.083, 1.266, 25.348], [3.081, 3.707, 25.299], [10.14, -0.276, 13.708], [1.372, 3.886, 21.206], [10.076, 1.268, 25.348], [3.083, 6.518, 25.348], [6.662, 4.463, 21.477], [1.34, 7.477, 18.848], [4.647, 3.582, 21.199], [8.549, 8.082, 14.615], [6.581, 8.958, 25.296], [8.332, 0.949, 23.522], [4.831, 6.196, 23.529], [3.116, -0.326, 21.787], [10.079, -0.168, 23.821], [3.215, 0.995, 19.93], [6.58, 6.515, 25.347], [10.081, 6.517, 25.346], [4.837, 8.921, 23.336], [4.828, 3.669, 23.34], [3.081, -0.168, 23.82], [8.071, 6.991, 20.396], [9.977, -0.366, 21.715], [1.33, 0.944, 23.538], [4.674, 8.793, 21.238], [4.833, 7.666, 24.92], [10.331, 7.755, 20.998], [3.082, 8.959, 25.289], [8.331, 2.416, 24.917], [6.577, 5.735, 19.739], [10.414, 2.505, 20.814], [8.331, 3.674, 23.335], [6.586, 1.265, 25.345], [8.33, 7.666, 24.922], [10.08, 3.709, 25.292], [6.584, -0.171, 23.82], [8.309, 9.89, 19.611], [8.003, 1.702, 20.561], [8.577, 3.482, 21.129], [8.434, 8.754, 21.235], [8.654, 4.6, 19.414], [1.331, 2.417, 24.925], [3.293, 5.962, 14.072], [3.082, 5.079, 23.825], [10.076, 8.959, 25.293], [1.732, 7.139, 16.182], [5.178, 1.848, 20.379], [2.69, 4.396, 16.13], [8.436, 9.029, 16.881], [4.192, 5.11, 12.806], [6.405, 9.392, 17.918], [4.402, 7.455, 17.902], [1.143, 8.669, 17.462], [9.363, 6.782, 17.841], [0.861, 5.137, 13.772], [3.104, 4.953, 21.737], [4.614, 9.999, 19.655], [2.447, 2.266, 16.458], [5.764, 4.554, 13.416], [7.343, 3.332, 14.21], [0.825, 1.282, 15.575], [3.368, 3.666, 12.562], [1.334, 0.106, 20.004], [4.24, 5.968, 11.093], [10.266, 9.534, 18.258], [1.281, 5.095, 19.64], [1.531, 5.52, 15.448], [9.454, 8.726, 12.82], [6.773, 5.557, 17.829], [10.071, 4.936, 21.697], [3.342, 6.36, 19.418], [8.114, 3.17, 16.32], [6.598, 7.747, 16.172]]}, "run_times": ["melt and quench of 2 cells with the learned potential PET-MAD, 64 runs (170 atoms): 2,215 to 4,688 s each on 4 vCPUs (AMD EPYC, Intel Xeon).", "r²SCAN relaxation in VASP, 128 runs (170 atoms): 1,305 to 7,396 s each on 16 vCPUs (AMD EPYC, Intel Xeon).", "HSE06 single point in VASP, 4 runs (170 atoms): 1,923 to 3,424 s each on 16 vCPUs (AMD EPYC, Intel Xeon)."]}